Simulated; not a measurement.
{"material": "amorphous SiO₂/largely crystalline HfO₂ with an oxide layer of 75% Yb and 25% Mg", "family": "dipole layers between amorphous silica and largely crystalline hafnia", "design": {"dopant": "Mg", "codopant": "Yb", "share": 75}, "added_cations_1e14_per_cm2": {"Mg": 1.81, "Yb": 5.44}, "method": "Learned potentials made this structure. NEP89 quenched the two films, and PET-MAD relaxed them, and then, with every mass set to 25 u, melted the middle of the stack at 5000 K, held it at 3200 K for 4.5 ps, cooled it to 1400 K in 9 ps and then to 100 K, and relaxed it. r²SCAN in VASP at 420 eV (PAW, Γ point, dipole correction) then relaxed it for up to 12 steps, towards 0.12 eV/Å. Atoms tagged 0 stayed where the potentials put them, and those tagged 2 moved as one body. A threshold shift is the vacuum step of a blank, which is the same stack with a layer of HfO₂, less this stack's. The learned potential is poor for open 4f shells, so it melted Lu in place of Yb, and only the DFT relaxation tells the two apart. There Yb is trivalent, with its 4f electrons held in the core, so their levels are left out of the gap. Our DFT code has no PAW file of Eu, Gd or Yb with 4f in the core, so VASP calculated these cells. The undoped ones are our DFT code's.", "check_against_measurements": "This method missed its check: for six elements, differences between mean shifts were 0.32 V off, where 0.25 was allowed and predicting no change gives 0.44. That supports a large change's direction, and not its size. The other quantities are unchecked. No measured shift was compared for Yb.", "limits": "There is no silicon channel, gate metal or fixed charge, and the layer was put at the interface by hand. The potentials have no explicit long-range electrostatics. PET-MAD's energies favour large dipoles more than r²SCAN's do, so it probably exaggerates differences between layers. The slab's free faces can set its gap. The melt's height is fixed by an assumed volume for each oxide, which the added thickness mostly repeats.", "note": "This is one small glass. Its step scatters from glass to glass by 0.6 to 1.2 V, depending on the layer, so only the mean of many is a prediction. A state's shares are of its weight inside VASP's PAW spheres, and another division would give other shares.", "zero_of_the_shifts": "The blank only adds HfO₂ to HfO₂, which should shift nothing, yet its vacuum step lies 0.26 ± 0.05 V from that of the stack with no layer, for an unknown cause. So the zero of these shifts is unsure by about that much, and those from the blank were mostly more negative than the measured ones.", "threshold_shift_of_all_cells_V": {"mean": -0.277, "standard_error": 0.067, "cells": 126, "mean_from_the_stack_with_no_layer": -0.003}, "r2SCAN": {"vacuum_step_hafnia_less_silica_eV": -1.536, "slab_gap_eV": 3.674, "highest_filled_state_shares": {"O": 0.95, "Si": 0.0, "Hf": 0.02, "Mg": 0.0, "Yb": 0.02}, "lowest_empty_state_shares": {"O": 0.11, "Si": 0.0, "Hf": 0.87, "Mg": 0.0, "Yb": 0.01}, "threshold_shift_V": -0.104, "largest_force_left_eV_per_angstrom": 0.124, "dopants": {"Mg": {"effective_coordination_number": 3.93, "oxygen_bond_angstrom": 1.955, "share_of_its_oxygens_on_Si": 0.5, "share_of_its_oxygens_on_Hf": 0.88}, "Yb": {"effective_coordination_number": 5.03, "oxygen_bond_angstrom": 2.197, "share_of_its_oxygens_on_Si": 0.29, "share_of_its_oxygens_on_Hf": 0.75}}, "Si_O_Si_bridges": 41, "oxygens_on_one_Si": 14, "O_O_bonds": 0}, "HSE06_on_that_structure": {"slab_gap_eV": 4.784}, "structure_from_the_learned_potentials": {"cell_angstrom": [10.5, 10.5, 29.0], "elements": "O O Si O Si O Si O O O O Si O Si O O Si O O O O O O Si O O O O Si O O O Si Si Si O O Si O O Si O Si O O Si Si O O Si O Si Si O Si Si O O O O O O O O O O O Si O O Si Si O O Hf Hf O O O Hf Hf O O O O Hf Hf O Hf O Hf Hf O O O O O O O Hf Hf O O O O O O O O O Hf Hf O O O Hf Hf O O Hf O Hf O O O O Hf O Hf Hf O Hf Hf O O O O O Hf O Hf O O O Mg Mg O O O O O Yb Yb Yb O Yb O O O Yb O O Yb", "tags": "0000110011101101010100000011000010000101101100111010111101000110010010101112212211121221222121112122111121111221121212222122211122211222121212211111111111111111111", "positions_angstrom": [[2.664, 7.051, 7.574], [5.564, 3.476, 8.046], [6.219, 0.589, 7.076], [2.446, 10.055, 8.986], [5.211, 2.547, 11.465], [6.29, 9.523, 9.91], [6.163, 3.412, 6.545], [1.375, 8.033, 5.542], [2.747, 1.345, 14.617], [6.874, 6.925, 10.198], [5.004, 8.306, 14.697], [8.824, 4.387, 7.363], [6.32, 3.18, 12.4], [3.976, 1.034, 13.65], [7.292, 1.156, 8.188], [8.897, 3.176, 13.938], [5.41, 6.345, 6.052], [4.308, 7.354, 9.779], [6.736, 7.254, 5.743], [0.069, 10.279, 10.207], [0.376, 8.959, 7.793], [8.032, 5.595, 8.043], [9.531, 3.603, 8.604], [0.558, 3.048, 8.626], [3.46, 4.846, 8.624], [6.916, 9.828, 6.341], [3.894, 2.074, 12.352], [5.722, 1.469, 10.401], [0.179, 8.973, 6.195], [4.008, 6.889, 5.358], [3.392, 2.081, 8.646], [5.607, 4.732, 5.728], [10.299, 2.467, 13.498], [7.649, 8.38, 6.533], [3.836, 6.4, 8.502], [9.908, 4.815, 6.223], [5.872, 1.86, 6.079], [9.47, 0.24, 11.335], [5.21, 6.528, 7.65], [1.294, 7.989, 10.017], [5.673, 8.394, 16.189], [7.77, 8.082, 8.144], [5.7, 8.042, 10.419], [9.48, 6.791, 9.993], [9.162, 8.438, 5.896], [3.307, 0.58, 8.024], [8.098, 6.828, 9.128], [4.404, 8.384, 17.294], [0.197, 1.981, 15.046], [0.934, 4.253, 6.117], [1.084, 3.482, 13.287], [4.21, 3.451, 8.91], [6.919, 0.559, 9.741], [5.413, 1.317, 14.365], [0.999, 9.367, 9.241], [4.339, 8.472, 13.197], [0.987, 2.714, 5.496], [4.377, 3.643, 10.544], [1.383, 4.032, 7.647], [1.86, 5.415, 5.484], [4.829, 0.07, 7.772], [1.136, 2.904, 10.088], [8.264, 0.956, 10.511], [2.594, 0.757, 6.569], [7.766, 3.491, 6.564], [3.891, 10.032, 13.083], [0.278, 0.039, 5.688], [2.464, 6.873, 5.954], [5.421, 8.186, 12.019], [0.528, 1.597, 7.877], [0.373, 6.984, 10.884], [1.073, 1.298, 6.347], [2.739, 10.485, 19.197], [0.592, 6.568, 17.42], [7.987, 4.744, 19.701], [2.351, 8.526, 23.222], [0.88, 8.53, 21.828], [7.655, 0.465, 18.745], [8.851, 8.538, 21.621], [2.353, 1.525, 23.221], [3.847, 8.792, 19.406], [8.919, 4.818, 17.978], [6.211, 5.062, 18.816], [1.205, 10.278, 23.642], [0.232, 9.918, 17.48], [2.352, 5.023, 23.219], [10.268, 3.276, 22.106], [1.894, 8.416, 15.43], [7.605, 5.028, 23.206], [3.65, 6.775, 23.591], [5.015, 6.777, 22.116], [3.046, 1.858, 18.784], [3.648, 10.276, 23.596], [8.778, 8.298, 17.706], [9.916, 7.065, 14.747], [5.104, 3.885, 15.201], [8.852, 1.527, 21.624], [2.33, 4.007, 19.106], [0.883, 5.025, 21.823], [5.012, 10.277, 22.118], [4.154, 5.041, 19.458], [4.76, 3.107, 19.959], [4.892, 1.567, 17.89], [4.653, 6.906, 20.014], [3.597, 8.531, 21.635], [0.442, 4.042, 16.737], [10.175, 6.384, 19.901], [3.834, 5.61, 17.525], [10.199, 10.361, 20.033], [6.127, 8.528, 21.822], [5.016, 3.276, 22.115], [0.497, 4.882, 18.664], [10.106, 3.397, 19.91], [6.129, 1.525, 21.829], [7.556, 2.857, 19.763], [10.27, 6.777, 22.104], [2.49, 7.064, 16.866], [8.902, 6.78, 23.574], [6.459, 10.275, 23.64], [7.604, 8.528, 23.207], [8.855, 5.029, 21.62], [1.364, 7.042, 14.011], [1.205, 3.277, 23.642], [8.9, 10.28, 23.584], [3.601, 1.524, 21.635], [9.528, 1.694, 17.516], [8.74, 10.135, 16.892], [9.582, 9.933, 15.129], [7.606, 1.526, 23.211], [10.267, 10.28, 22.108], [3.649, 3.272, 23.591], [6.692, 3.082, 14.371], [9.272, 1.506, 19.482], [6.129, 5.028, 21.821], [6.46, 3.28, 23.636], [1.207, 6.774, 23.637], [2.228, 7.811, 18.79], [8.9, 3.278, 23.577], [9.194, 3.13, 16.154], [3.601, 5.023, 21.635], [6.094, 1.428, 19.49], [0.883, 1.528, 21.826], [6.461, 6.779, 23.635], [7.714, 4.561, 15.706], [9.362, 8.609, 13.621], [5.8, 0.972, 16.246], [0.171, 7.596, 12.385], [7.486, 1.904, 15.903], [5.228, 10.223, 20.034], [6.628, 7.084, 16.309], [3.069, 7.516, 13.056], [2.052, 3.373, 15.458], [8.928, 6.574, 16.479], [5.836, 5.178, 16.669], [10.197, 1.379, 12.322], [2.142, 3.874, 11.476], [2.18, 1.886, 17.086], [8.802, 9.603, 12.177], [1.222, 5.642, 11.159], [1.177, 0.082, 15.787], [6.588, 9.711, 16.378], [2.195, 5.686, 15.247], [0.085, 8.434, 19.006]]}, "structure_after_r2SCAN": {"cell_angstrom": [10.5, 10.5, 29.0], "elements": "O O Si O Si O Si O O O O Si O Si O O Si O O O O O O Si O O O O Si O O O Si Si Si O O Si O O Si O Si O O Si Si O O Si O Si Si O Si Si O O O O O O O O O O O Si O O Si Si O O Hf Hf O O O Hf Hf O O O O Hf Hf O Hf O Hf Hf O O O O O O O Hf Hf O O O O O O O O O Hf Hf O O O Hf Hf O O Hf O Hf O O O O Hf O Hf Hf O Hf Hf O O O O O Hf O Hf O O O Mg Mg O O O O O Yb Yb Yb O Yb O O O Yb O O Yb", "tags": "0000110011101101010100000011000010000101101100111010111101000110010010101112212211121221222121112122111121111221121212222122211122211222121212211111111111111111111", "positions_angstrom": [[2.664, 7.051, 7.574], [5.564, 3.476, 8.046], [6.219, 0.589, 7.076], [2.446, 10.055, 8.986], [5.152, 2.439, 11.424], [6.26, 9.467, 9.882], [6.163, 3.412, 6.545], [1.375, 8.033, 5.542], [2.74, 1.005, 14.526], [6.884, 6.87, 10.172], [4.838, 8.152, 14.584], [8.824, 4.387, 7.363], [6.251, 3.062, 12.37], [3.91, 0.73, 13.471], [7.292, 1.156, 8.188], [8.84, 2.755, 13.878], [5.41, 6.345, 6.052], [4.303, 7.335, 9.772], [6.736, 7.254, 5.743], [0.027, 10.004, 10.209], [0.376, 8.959, 7.793], [8.032, 5.595, 8.043], [9.531, 3.603, 8.604], [0.558, 3.048, 8.626], [3.46, 4.846, 8.624], [6.916, 9.828, 6.341], [3.828, 1.886, 12.262], [5.704, 1.405, 10.344], [0.179, 8.973, 6.195], [4.008, 6.889, 5.358], [3.392, 2.081, 8.646], [5.607, 4.732, 5.728], [10.262, 2.088, 13.439], [7.649, 8.38, 6.533], [3.836, 6.4, 8.502], [9.908, 4.815, 6.223], [5.872, 1.86, 6.079], [9.384, -0.053, 11.29], [5.21, 6.528, 7.65], [1.38, 7.804, 9.927], [5.579, 7.982, 16.018], [7.77, 8.082, 8.144], [5.713, 7.984, 10.399], [9.501, 6.757, 9.998], [9.162, 8.438, 5.896], [3.307, 0.58, 8.024], [8.113, 6.819, 9.121], [4.347, 7.844, 17.148], [0.161, 1.564, 14.958], [0.934, 4.253, 6.117], [1.029, 3.12, 13.233], [4.21, 3.451, 8.91], [6.91, 0.492, 9.716], [5.397, 0.913, 14.122], [1.056, 9.243, 9.23], [4.24, 8.234, 13.062], [0.987, 2.714, 5.496], [4.345, 3.595, 10.554], [1.383, 4.032, 7.647], [1.86, 5.415, 5.484], [4.829, 0.07, 7.772], [1.143, 2.961, 10.095], [8.274, 0.819, 10.478], [2.594, 0.757, 6.569], [7.766, 3.491, 6.564], [3.702, 9.762, 12.838], [0.278, 0.039, 5.688], [2.464, 6.873, 5.954], [5.44, 8.03, 11.996], [0.528, 1.597, 7.877], [0.376, 6.974, 10.896], [1.073, 1.298, 6.347], [2.636, 9.911, 19.006], [0.459, 6.041, 17.22], [7.867, 4.189, 19.462], [2.19, 7.945, 22.992], [0.72, 7.948, 21.598], [7.566, -0.085, 18.571], [8.691, 7.956, 21.391], [2.192, 0.944, 22.991], [3.73, 8.214, 19.192], [8.833, 4.224, 17.756], [6.095, 4.516, 18.588], [1.045, 9.697, 23.412], [0.132, 9.346, 17.31], [2.191, 4.442, 22.989], [10.108, 2.695, 21.876], [1.792, 7.978, 15.276], [7.445, 4.447, 22.976], [3.489, 6.194, 23.362], [4.854, 6.196, 21.886], [2.955, 1.28, 18.64], [3.488, 9.695, 23.367], [8.673, 7.727, 17.472], [9.825, 6.648, 14.463], [4.97, 3.41, 15.109], [8.691, 0.946, 21.394], [2.209, 3.459, 18.937], [0.723, 4.444, 21.593], [4.852, 9.696, 21.888], [4.023, 4.471, 19.243], [4.636, 2.539, 19.747], [4.781, 0.986, 17.707], [4.512, 6.322, 19.807], [3.437, 7.95, 21.406], [0.386, 3.543, 16.594], [9.999, 5.815, 19.69], [3.653, 5.072, 17.325], [10.049, 9.792, 19.824], [5.966, 7.947, 21.592], [4.855, 2.695, 21.886], [0.39, 4.335, 18.481], [9.993, 2.838, 19.708], [5.969, 0.944, 21.599], [7.439, 2.31, 19.544], [10.11, 6.196, 21.874], [2.328, 6.565, 16.644], [8.742, 6.199, 23.344], [6.298, 9.694, 23.41], [7.444, 7.947, 22.978], [8.694, 4.448, 21.391], [1.286, 6.694, 13.744], [1.044, 2.696, 23.412], [8.74, 9.699, 23.354], [3.441, 0.943, 21.405], [9.461, 1.134, 17.339], [8.643, 9.599, 16.757], [9.473, 9.566, 14.996], [7.446, 0.945, 22.982], [10.106, 9.699, 21.879], [3.489, 2.691, 23.362], [6.625, 2.709, 14.288], [9.161, 0.961, 19.289], [5.969, 4.447, 21.592], [6.299, 2.699, 23.407], [1.047, 6.193, 23.407], [2.103, 7.27, 18.59], [8.739, 2.697, 23.347], [9.097, 2.641, 16.065], [3.44, 4.442, 21.405], [5.991, 0.854, 19.284], [0.722, 0.947, 21.597], [6.3, 6.198, 23.405], [7.589, 4.147, 15.551], [9.244, 8.338, 13.484], [5.704, 0.514, 16.027], [0.238, 7.781, 12.303], [7.369, 1.506, 15.816], [5.101, 9.659, 19.825], [6.511, 6.653, 15.984], [3.059, 7.169, 12.904], [2.031, 2.956, 15.368], [8.857, 6.05, 16.19], [5.684, 4.793, 16.479], [10.19, 0.992, 12.289], [2.13, 3.8, 11.565], [2.065, 1.364, 16.969], [8.572, 9.338, 12.054], [1.09, 5.618, 11.51], [1.08, -0.338, 15.69], [6.523, 9.272, 16.263], [2.096, 5.282, 14.998], [-0.035, 7.864, 18.807]]}, "run_times": ["melt and quench of 2 cells with the learned potential PET-MAD, 64 runs (163 atoms): 2,110 to 5,695 s each on 4 vCPUs (AMD EPYC, Intel Xeon).", "r²SCAN relaxation in VASP, 128 runs (163 atoms): 940 to 15,876 s each on 16 vCPUs (AMD EPYC, Intel Xeon).", "HSE06 single point in VASP, 4 runs (163 atoms): 1,570 to 2,206 s each on 16 vCPUs (AMD EPYC)."]}